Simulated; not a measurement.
{"property": "energy of a planar fault", "host": "GaSb", "host_structure": "zinc-blende", "fault": "coherent twin boundary on (1 1 1)", "condition": "10×10²⁰ free electrons per cm³", "series": ["The coherent twin boundary on (1 1 1) in zinc-blende GaSb, by free carriers"], "definition": "The energy is the excess over the perfect crystal, for each unit of the fault's area. The twin is a rotated one, which keeps the crystal's polarity. The carriers have a uniform background of opposite charge in place of dopants, in the neutral crystal's lattice. The smearing weakens their binding, and a deep level can draw only on the carriers of this short cell.", "method": "r²SCAN, with plane waves and PAW, in a periodic cell of 40 atoms with no vacuum, and two boundaries in its 71 Å. The stacking defines the structure, so none was searched for. The atoms and the cell relaxed along the normal, keeping the threefold symmetry. The plane waves faded out smoothly about a cutoff of 360 eV, with Gaussian smearing of 0.1 eV, and energies are taken to zero width. It was relaxed on 12×12×1 k-points, and its energy is on 23×23×2. The DFT code's search for lower electronic states ran on each final structure, and included magnetic ones. HSE06, PBEsol and LDA repeated it as single points on r²SCAN's structures, at 300, 300 and 300 eV. The structures were scaled by 0.997 for PBEsol and 0.986 for LDA, which brings the pure host to that functional's own volume. HSE06 took the coarser mesh, and its energies add r²SCAN's change from that to the finer one. There is no spin–orbit coupling, and no vibration or temperature. Neighbours are listed out to 3.24 Å, or to 1.22 times the nearest one's distance if that is more.", "known_errors": "Against measured intrinsic, I2 and single Shockley faults in 20 semiconductors, the median error was 10% (6 mJ/m²) in r²SCAN, 11% in HSE06, 18% in PBEsol and 29% in LDA. r²SCAN missed by a factor of 1.7 to 4.6 in ZnO, where it was low, and in GaN, InN, BeO, ZnS and ZnSe, where it was high. Other stackings' energies weren't checked. Cells half as long again moved 14 faults' energies by 1.2 mJ/m² (0.5%) on average, and at most by 9 (2.5%). The effect of strain or of carriers hasn't been checked against measurements.", "fault_energy_mJ_per_m2": {"r2SCAN": 16.5, "HSE06": 13.3, "PBEsol": 14.5, "LDA": 12.9}, "agreement": "The methods agree on the sign. They span 3.6, or 25% of their mean size.", "at_the_fault_r2SCAN": {"energy_for_each_cell_of_the_plane_meV": 16.8, "area_of_that_cell_ang2": 16.28, "on_the_coarser_mesh_mJ_per_m2": 15.3, "expansion_along_the_normal_ang": -0.008, "layers_by_cubic_or_hexagonal_stacking": "ccccchccccccccchcccc", "nearest_inequivalent_atoms": [{"element": "Ga", "height_ang": -4.87, "stacking": "cubic", "neighbours_ang": "1 Sb at 2.649, 3 Sb at 2.656", "bader_charge_e": 0.35}, {"element": "Sb", "height_ang": -2.22, "stacking": "cubic", "neighbours_ang": "1 Ga at 2.649, 3 Ga at 2.656", "bader_charge_e": -0.4}, {"element": "Ga", "height_ang": -1.33, "stacking": "hexagonal", "neighbours_ang": "3 Sb at 2.656, 1 Sb at 2.666", "bader_charge_e": 0.34}, {"element": "Sb", "height_ang": 1.33, "stacking": "hexagonal", "neighbours_ang": "3 Ga at 2.654, 1 Ga at 2.666", "bader_charge_e": -0.41}, {"element": "Ga", "height_ang": 2.21, "stacking": "cubic", "neighbours_ang": "4 Sb at 2.654", "bader_charge_e": 0.35}, {"element": "Sb", "height_ang": 4.87, "stacking": "cubic", "neighbours_ang": "4 Ga at 2.654", "bader_charge_e": -0.4}]}, "perfect_crystal_r2SCAN": {"space_group": "F-43m (216)", "unstrained_cell_to_which_the_indices_refer": {"a_ang": 6.132, "b_ang": 6.132, "c_ang": 6.132, "alpha": 90.0, "beta": 90.0, "gamma": 90.0}, "bulk_modulus_at_fixed_shape_and_sites_GPa": 54, "unstrained_gap_eV": 0.42, "atoms": [{"element": "Sb", "neighbours_ang": "4 Ga at 2.655", "bader_charge_e": -0.4}, {"element": "Ga", "neighbours_ang": "4 Sb at 2.655", "bader_charge_e": 0.34}]}, "structure_r2SCAN": {"space_group": "P6_3mc (186)", "cell_ang": [[4.336, 0.0, 0.0], [2.168, 3.755, 0.0], [0.0, 0.0, 70.796]], "atoms_ang": ["Ga 0.000 0.000 0.008", "Sb 0.000 0.000 2.663", "Ga 4.336 2.504 3.549", "Sb 4.336 2.504 6.203", "Ga 2.168 1.252 7.089", "Sb 2.168 1.252 9.743", "Ga 0.000 0.000 10.629", "Sb 0.000 0.000 13.282", "Ga 4.336 2.504 14.168", "Sb 4.336 2.504 16.817", "Ga 2.168 1.252 17.703", "Sb 2.168 1.252 20.369", "Ga 4.336 2.504 21.251", "Sb 4.336 2.504 23.902", "Ga 0.000 0.000 24.785", "Sb 0.000 0.000 27.439", "Ga 2.168 1.252 28.324", "Sb 2.168 1.252 30.979", "Ga 4.336 2.504 31.865", "Sb 4.336 2.504 34.521", "Ga 0.000 0.000 35.406", "Sb 0.000 0.000 38.061", "Ga 2.168 1.252 38.947", "Sb 2.168 1.252 41.601", "Ga 4.336 2.504 42.487", "Sb 4.336 2.504 45.141", "Ga 0.000 0.000 46.026", "Sb 0.000 0.000 48.680", "Ga 2.168 1.252 49.566", "Sb 2.168 1.252 52.215", "Ga 4.336 2.504 53.101", "Sb 4.336 2.504 55.767", "Ga 2.168 1.252 56.649", "Sb 2.168 1.252 59.300", "Ga 0.000 0.000 60.183", "Sb 0.000 0.000 62.837", "Ga 4.336 2.504 63.722", "Sb 4.336 2.504 66.377", "Ga 2.168 1.252 67.263", "Sb 2.168 1.252 69.918"]}, "notes_on_the_results": {"doubts": ["In HSE06 the DFT code warned of excitonic_instability. That is a numerical caution on a cell with little or no gap, and not a finding."]}, "run_times": ["r²SCAN relaxation of the perfect crystal, in the DFT code (2 atoms): 9 s on 8 vCPUs (AMD EPYC).", "r²SCAN relaxation of a fault, with single points of it and of the perfect crystal, in the DFT code (40 atoms): 1,186 s on 16 vCPUs (AMD EPYC 9755).", "HSE06 single points on r²SCAN's structures, in the DFT code (40 atoms): 722 s on 32 vCPUs (AMD EPYC).", "PBEsol search for the perfect crystal's volume, in the DFT code (2 atoms): 5 s on 8 vCPUs (AMD EPYC).", "PBEsol single points on r²SCAN's structures, in the DFT code (40 atoms): 522 s on 16 vCPUs (Intel Xeon).", "LDA search for the perfect crystal's volume, in the DFT code (2 atoms): 4 s on 8 vCPUs (AMD EPYC).", "LDA single points on r²SCAN's structures, in the DFT code (40 atoms): 313 s on 16 vCPUs (AMD EPYC)."]}